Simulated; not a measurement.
{"formula": "Ti8Bi2Sb", "space_group": "C2/m", "property": "magnetic ground state among collinear orders", "method": {"name": "r²SCAN", "program": "dft", "known_error": "On metals with no moment on V to Ni or in an f shell in our tests, it told rightly whether a magnet has a net moment or is an antiferromagnet in 4 of 7, gave moments to 7 of 18 that have no magnetic order, and made weak magnets' moments several times too large. Its competing phases and elements may have used any of our builds. Put on one zero, their energies agreed within 0.13 meV per atom in nine of ten, but about one magnetic run in fifty ended in another state."}, "notes": ["The moments are spins alone, and a site's is that within a sphere whose radius is about 0.4 of its atom's shortest bond.", "A label such as Ti1 counts that element's sites, in the structure's order.", "The values with spin–orbit coupling rest on a further run, with no atom moved and the spins started along c. All the others leave it out.", "r²SCAN can give a metal moments that are too large, or that the real one lacks, and can choose the wrong order."], "caution": "Some of these results are doubtful; see the notes after them.", "structure": {"cell": {"a": 14.135, "b": 4.638, "c": 7.148, "beta": 117.87}, "sites": [["Ti", "4i", 0.0844, 0, 0.4414], ["Ti", "4i", 0.1749, 0, 0.8956], ["Ti", "4i", 0.3557, 0, 0.8124], ["Ti", "4i", 0.4682, 0, 0.2523], ["Bi", "4i", 0.294, 0, 0.3537], ["Sb", "2a", 0, 0, 0]], "relaxed_in": "r²SCAN", "starting_structure": "a calculated one from the Alexandria database"}, "values": {"magnetic_order": "antiferromagnetic", "kind_of_order_is_decided_in_this_method": true, "net_moment_μB_per_formula_unit": 0.0, "site_moments_μB": {"Ti1": [0.84, -0.84], "Ti2": [0.89, -0.89], "Ti3": [1.08, -1.08], "Ti4": [0.33, -0.33]}, "with_spin_orbit": {"sizes_of_spin_moments_μB": {"Ti": {"from": 0.33, "to": 1.08}}}, "without_it_on_the_same_k_points": {"sizes_of_spin_moments_μB": {"Ti": {"from": 0.33, "to": 1.08}}}, "list_of_orders": [{"order": "the ground state's order (spins opposed in all of the Ti3–Ti4 pairs at 2.70 Å, all of the Ti1–Ti1 pairs at 2.82 Å, all of the Ti2–Ti3 pairs at 2.86 Å and none of the Ti1–Ti2 pairs at 2.88 Å)", "energy_meV_per_magnetic_atom": -40}, {"order": "spins opposed in none of the Ti1–Ti1 pairs at 2.82 Å, all of the Ti2–Ti3 pairs at 2.86 Å and all of the Ti1–Ti2 pairs at 2.88 Å (0.2 to 0.9 μB on only 3/4 of the Ti)", "energy_meV_per_magnetic_atom": -18.8}, {"order": "spins opposed in all of the Ti1–Ti1 pairs at 2.82 Å, none of the Ti2–Ti3 pairs at 2.86 Å and none of the Ti1–Ti2 pairs at 2.88 Å (0.6 μB on only 3/4 of the Ti)", "energy_meV_per_magnetic_atom": -8.7}, {"order": "parallel spins (0.2 to 0.5 μB on only 3/4 of the Ti)", "energy_meV_per_magnetic_atom": 0}]}, "ground_state": {"method": "r²SCAN", "program": "dft", "energy_above_hull_meV_per_atom": 57}, "notes_on_the_results": {"notes": ["By their coarse meshes of k-points, the list's energies can be several meV off.", "Spins are opposed in all of the Ti1–Ti1 pairs at 2.87 Å and in none of the Ti1–Ti2 pairs at 2.88 Å.", "This is the lowest state found from 42 collinear starts. The list's distances and energies, per magnetic atom, are from rougher runs with fewer k-points, on the structure relaxed from parallel spins. With the two compared states relaxed and with the full k-points, this state lies 47 meV per magnetic atom below parallel spins. The list leaves out further states, from −7.3 up. The atoms that count as magnetic here are 3/4 of the Ti."]}}